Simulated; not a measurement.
{"formula": "Fe6Ni5Ir", "space_group": "Cmmm", "property": "relaxed structure and formation energy", "method": {"name": "r²SCAN", "program": "dft", "known_error": "On magnetic metals in our tests, it missed measured formation enthalpies by 0.08 eV per atom and volumes by 2% on average. Its competing phases and elements may have used any of our builds. Put on one zero, their energies agreed within 0.13 meV per atom in nine of ten, but about one magnetic run in fifty ended in another state."}, "notes": ["A learned potential took the relaxation's first steps, and DFT finished it. No distortion of lower symmetry was looked for, except any that an order of spins or orbitals brings, so the crystal may be unstable against one.", "The values with spin–orbit coupling rest on a further run, with no atom moved and the spins started along c. All the others leave it out.", "The hull is built from a list of measured and predicted phases of these elements, in the same method. Most of those were relaxed by a learned potential and then loosely by DFT, which in a few left the potential's cell as it was.", "In our tests the cohesive energies of 22 transition metals missed by 0.4 eV per atom on average, and a compound carries its elements' errors in proportion.", "The states at the Fermi level are averaged over about 0.1 eV.", "A label such as Fe1 counts that element's sites, in the structure's order.", "The formation energy is relative to ferromagnetic bcc Fe, ferromagnetic fcc Ni and fcc Ir.", "Our list of phases has no other structure of this formula, so none was compared.", "r²SCAN puts the magnetic metals Cr, Fe and Co too low in energy beside many of their compounds, so one that has been made can seem unstable, most of all where that element is among its competing phases. In our tests, the formation energies of CoSb, Co₂P, Zr₂Co, HfCo₂, FeGe, FeSi and Cr₃Si lay about 0.1 to 0.2 eV per atom above measured ones, but those of Pt's alloys with Cr or Fe (CrPt₃, FePt, FePt₃ and Fe₃Pt) lay about as far below.", "r²SCAN can give a metal moments that are too large, or that the real one lacks, and can choose the wrong order."], "values": {"formation_energy_eV_per_atom": -0.095, "energy_above_hull_meV_per_atom": 38, "cohesive_energy_eV_per_atom": 4.96, "band_gap_eV": 0.0, "states_at_fermi_level_per_eV_per_atom": 0.71, "unenhanced_sommerfeld_coefficient_mJ_per_K2_per_mol_of_atoms": 1.68, "density_g_per_cm3": 9.8, "volume_Å3_per_atom": 11.59, "magnetic_order": "ferromagnetic", "kind_of_order_is_decided_in_this_method": true, "net_moment_μB_per_formula_unit": 21.37, "formation_energy_with_spin_orbit_eV_per_atom": -0.095, "band_gap_with_spin_orbit_eV": 0.0, "states_at_fermi_level_with_spin_orbit_per_eV_per_atom": 0.71, "dimensions_of_bonding": 3, "is_polar": false, "nearest_neighbours_Å": {"Fe–Ni": 2.49, "Fe–Ir": 2.57}, "neighbours": {"Fe1": "6 Ni (2 at 2.49, 2 at 2.50 and 2 at 2.60 Å), 2 Ir at 2.58 Å and 4 Fe at 2.58 Å [cuboctahedron]", "Fe2": "7 Ni at 2.49 to 2.56 Å, 4 Fe (2 at 2.52 and 2 at 2.58 Å) and 1 Ir at 2.57 Å [cuboctahedron]", "Ni1": "8 Fe (4 at 2.50 and 4 at 2.53 Å) and 4 Ni at 2.56 Å [cuboctahedron]", "Ni2": "8 Fe (4 at 2.49 and 4 at 2.52 Å) and 4 Ni at 2.56 Å [cuboctahedron]", "Ni3": "8 Fe (2 at 2.50, 4 at 2.56 and 2 at 2.60 Å), 2 Ni at 2.50 Å and 2 Ir at 2.59 Å [cuboctahedron]", "Ir": "8 Fe (4 at 2.57 and 4 at 2.58 Å) and 4 Ni at 2.59 Å [cuboctahedron]"}, "shortest_distances_of_other_pairs_Å": {"Ir–Ir": 3.63}, "lowest_mixture_of_other_formulas": [{"formula": "Fe3Ir", "space_group": "P4/mmm", "share_of_atoms": 0.333, "formation_energy_eV_per_atom": -0.164, "structure_is_by_analogy": true}, {"formula": "FeNi3", "space_group": "Pm-3m", "share_of_atoms": 0.333, "formation_energy_eV_per_atom": -0.13, "structure_is_from": "the Materials Project"}, {"formula": "FeNi", "space_group": "P4/mmm", "share_of_atoms": 0.333, "formation_energy_eV_per_atom": -0.105, "structure_is_from": "the Materials Project"}], "energy_above_that_mixture_meV_per_atom": 38}, "structure": {"cell": {"a": 3.631, "b": 10.815, "c": 7.08}, "sites": [["Fe", "4k", 0, 0, 0.242], ["Fe", "8n", 0, 0.3307, 0.2461], ["Ni", "2b", 0.5, 0, 0], ["Ni", "4i", 0, 0.1669, 0], ["Ni", "4j", 0, 0.1707, 0.5], ["Ir", "2c", 0.5, 0, 0.5]], "relaxed_in": "r²SCAN", "before_relaxation": {"source": "a calculated one from the Alexandria database", "space_group": "Cmmm", "cell": {"a": 3.607, "b": 10.812, "c": 7.194}, "sites": [["Fe", "4k", 0, 0, 0.2437], ["Fe", "8n", 0, 0.3314, 0.2459], ["Ni", "2b", 0.5, 0, 0], ["Ni", "4i", 0, 0.1668, 0], ["Ni", "4j", 0, 0.1705, 0.5], ["Ir", "2c", 0.5, 0, 0.5]]}}, "run_times": {"relaxation_and_ground_state": ["The learned potential PET-OMat, first guess at the structure, which DFT may not use (12 atoms): 9 s on 4 vCPUs (AMD EPYC).", "r²SCAN single point, 2 runs (12 atoms): 14 s (80 k-points, spin-polarised) and 19 s (324 k-points, light settings) on 4 vCPUs (AMD EPYC).", "r²SCAN single point, 31 runs (spin-polarised): from 10 s (12 atoms, 324 k-points, light settings) to 61 s (24 atoms, 384 k-points) on 16 vCPUs (AMD EPYC), summing to 12 min.", "r²SCAN relaxation, 4 runs (spin-polarised): from 22 s (12 atoms, 288 k-points, 6 steps) to 49 s (24 atoms, 150 k-points, 7 steps) on 16 vCPUs (AMD EPYC), summing to 2.4 min.", "r²SCAN single point with band energies (12 atoms, 750 k-points, bands at 275 k-points, spin-polarised): 43 s on 16 vCPUs (AMD EPYC).", "r²SCAN single point with density of states (12 atoms, 144 k-points, 1,152-point k-mesh for the density of states, spin-polarised): 21 s on 16 vCPUs (AMD EPYC).", "r²SCAN+SOC single point with density of states (12 atoms, 144 k-points, 1,152-point k-mesh for the density of states): 59 s on 16 vCPUs (AMD EPYC).", "Together these used 4.6 vCPU-hours."]}}